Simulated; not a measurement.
{"formula": "MnCrS4", "space_group": "P2/m", "property": "magnetic ground state among collinear orders", "method": {"name": "r²SCAN+rVV10", "program": "dft", "known_error": "On metals of V to Ni other than oxides and halides in our tests, it told rightly whether a magnet has a net moment or is an antiferromagnet in 82 of 96, made strong magnets' net moments 14% too large on average, and gave moments to 13 of 22 that have no magnetic order. Its competing phases and elements may have used any of our builds. Put on one zero, their energies agreed within 0.13 meV per atom in nine of ten, but about one magnetic run in fifty ended in another state."}, "notes": ["The moments are spins alone, and a site's is that within a sphere whose radius is about 0.4 of its atom's shortest bond.", "A label such as S1 counts that element's sites, in the structure's order.", "The polarisation is averaged over about 0.1 eV.", "Moments that are too large can reverse the polarisation's sign, as they do in iron.", "In our tests, without rVV10, r²SCAN made most magnetic metals' net moments too large, a few by over half. A weak moment can be several times too large, and even a large one may not be real.", "Without a U, r²SCAN+rVV10 can turn an insulating sulfide or selenide with moments into a metal, as r²SCAN did GaV₄S₈ in our tests, though most such metals had no gap in HSE06 either."], "caution": "Some of these results are doubtful; see the notes after them.", "structure": {"cell": {"a": 5.829, "b": 3.378, "c": 5.33, "beta": 90.13}, "sites": [["Mn", "1a", 0, 0, 0], ["Cr", "1e", 0.5, 0.5, 0], ["S", "2m", 0.332, 0, 0.2485], ["S", "2n", 0.1628, 0.5, 0.7555]], "relaxed_in": "r²SCAN+rVV10", "starting_structure": "a calculated one from the Alexandria database"}, "values": {"magnetic_order": "ferromagnetic", "kind_of_order_is_decided_in_this_method": true, "net_moment_μB_per_formula_unit": 5.15, "magnetisation_T": 0.57, "site_moments_μB": {"Mn": 3.06, "Cr": 2.51, "S1": -0.19, "S2": -0.17}, "spin_polarisation_at_fermi_level_percent": 73, "list_of_orders": [{"order": "parallel spins", "energy_meV_per_magnetic_atom": 0}, {"order": "spins opposed in none of the Cr–Mn pairs at 3.37 Å, none of the Mn–Mn pairs at 3.38 Å and half at 5.33 Å", "energy_meV_per_magnetic_atom": 13.0}, {"order": "spins opposed in none of the Cr–Mn pairs at 3.37 Å, none of the Mn–Mn pairs at 3.38 Å and all at 5.33 Å", "energy_meV_per_magnetic_atom": 30}, {"order": "Cr opposed to Mn (spins opposed in all of the Cr–Mn pairs at 3.37 Å, none of the Mn–Mn pairs at 3.38 Å and none at 5.33 Å)", "energy_meV_per_magnetic_atom": 100}]}, "ground_state": {"method": "r²SCAN+rVV10", "program": "dft", "energy_above_hull_meV_per_atom": 56}, "notes_on_the_results": {"notes": ["By their coarse meshes of k-points, the list's energies can be several meV off.", "This is the lowest state found from 18 collinear starts. The list's distances and energies, per Mn or Cr atom, are from rougher runs with fewer k-points, on the structure relaxed from parallel spins. With the two compared states relaxed and with the full k-points, the best other state of short period (spins opposed in none of the Cr–Mn pairs at 3.37 Å, none of Mn–Mn at 3.38 Å and all at 5.33 Å) lies 29 meV per Mn or Cr atom higher. An order that turns over less often, as with two layers up and two down, or unevenly, as with one spin in four, lies closer to parallel spins, at +13.5 meV per Mn or Cr atom with the full k-points, but isn't counted as the best other state. The list leaves out further states, from +60 up."]}}